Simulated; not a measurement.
{"formula": "NaPb2YBr8", "space_group": "P2/m", "property": "band gap", "method": {"name": "HSE06, without phonons or spin–orbit coupling, but for the values that name the coupling", "program": "dft", "known_error": "In our tests on ten halides of Tl or Pb, HSE06 without spin–orbit coupling missed the measured gap by 0.3 eV on average, either way."}, "notes": ["The change that spin–orbit coupling makes to the gap is from HSE06 made self-consistent with it.", "In our tests on five halides of Tl or Pb, HSE06's gap with the coupling was 0.4 to 1.0 eV narrower than the measured one.", "Coordinates of k are in the reciprocal axes of the conventional cell."], "structure": {"cell": {"a": 6.629, "b": 8.679, "c": 7.053, "beta": 90.45}, "sites": [["Na", "1a", 0, 0, 0], ["Pb", "2l", 0.5, 0.2445, 0.5], ["Y", "1b", 0, 0.5, 0], ["Br", "2m", 0.2472, 0, 0.6556], ["Br", "2n", 0.225, 0.5, 0.6657], ["Br", "4o", 0.2429, 0.2625, 0.1425]], "relaxed_in": "r²SCAN+rVV10", "starting_structure": "a calculated one from the Alexandria database"}, "values": {"band_gap_eV": 4.04, "gap_type": "direct", "valence_top_at": "zone-boundary point k = (0.5, 0, 0)", "conduction_bottom_at": "zone-boundary point k = (0.5, 0, 0)", "least_direct_gap_eV": 4.04, "band_gap_with_spin_orbit_eV": 3.32, "least_direct_gap_with_spin_orbit_eV": 3.32}, "ground_state": {"method": "r²SCAN+rVV10", "program": "dft", "energy_above_hull_meV_per_atom": 35, "band_gap_eV": 3.52, "band_gap_with_spin_orbit_eV": 2.85, "magnetic_order": "none"}, "run_times": {"this_property": ["HSE06 single point with band energies, 2 runs (12 atoms): 12 s (12 k-points, bands at 2 k-points) and 15 s (16 k-points, bands at 7 k-points) on 16 vCPUs (Intel Xeon).", "HSE06+SOC single point with band energies (12 atoms, 12 k-points, bands at 2 k-points): 1.8 min on 16 vCPUs (Intel Xeon).", "Together these used 35 vCPU-minutes."]}}